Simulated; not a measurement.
{"material": "amorphous MgO on monolayer WSe₂", "family": "amorphous insulators on monolayer channels", "design": {"channel": "WSe2", "host": "Mg", "guest": "Mg", "share": 0.2, "nitrogen": 0}, "what": "one periodic stack of amorphous MgO and monolayer WSe₂, with two interfaces", "formula": "Mg78W12H8O82Se24", "method": "A stack is periodic, with one perfect trigonal prismatic sheet of 12 formula units between the two faces of a film of the insulator. The film was melted and quenched alone by the learned potential PET-MAD, with every mass set to 25 u, and four hydrogens on each face, which extra anions balance (two H₂O in an oxide). Restraints kept it within 21 Å, the anions apart, and each hydrogen on an anion near its face. That potential, with D3's dispersion, laid the sheet on the film and set the stack's height. Then r²SCAN+rVV10 relaxed its atoms for up to about eight steps at Γ, and r²SCAN at one other k-point lined up the sheet and the film's middle by the potentials at their atoms. The insulator's edges are medians over 6 cells of the glass alone, which PET-MAD quenched and r²SCAN relaxed. They are from PBE0 with 1/ε∞ of exact exchange, in one snapshot of PET-MAD's zero-point and 300 K vibrations. The sheet is cut from the 2H crystal, as r²SCAN+rVV10 relaxes that. Its edges are the free sheet's in HSE06, each moved as spin–orbit coupling moves r²SCAN's. The code is our DFT code, but for the crystal, the spin–orbit shifts and the glass's ε∞, which are VASP's.", "check_against_measurements": {"summary": "This method failed its check, against 20 barriers for holes by photoemission on MoS₂ and WS₂ of one or more layers. A change of insulator was 1.31 eV off (root mean square), where 0.5 was allowed and predicting no change gives 1.28. The values were 1.0 eV off, and the worst, one each of TiO₂ and ZnO, 2.5 eV. Three changes of channel on silica were 0.95 eV off, against 0.57. Six conduction edges by internal photoemission were from 0.4 eV too low to 1.4 eV too high. These figures are from before hydrogen was tethered to the anions in the melt. The channel's gap, which the barrier for electrons subtracts, is unchecked, as are the density, the permittivity and the bonds.", "properties": {}}, "caveats": ["The barriers rest on the dipoles of the film's faces, which the potential and the assumed amount of hydrogen set, and the standard errors leave that out. The potential feels no long-range field, and nothing keeps a film unpolarised. So a stack's barriers are for the film's middle, between faces whose own can differ by 2 eV. An insulator that is grown on a sheet may meet it quite differently, and its screening of the sheet's gap isn't included.", "A stack has a gap if r²SCAN gives it over 0.3 eV at its one k-point. The others are averaged in, and the mean is unsound if they are the majority.", "By our own rule, a cell is partly crystallised if its cations' strongest Bragg peak is over half a perfect crystal's. Glassy ones have 0.15 to 0.4 of it, and some lie between.", "The hybrid's gaps of these glasses can miss those of real films by about 2 eV either way. Silica's is 9.9 eV against a measured 8.9 (Afanas'ev and Stesmans, 2000).", "The quick quench leaves defects in some films, such as molecules of water, or silicon with under four anions."], "this_stack": {"electron_barrier_ev": 1.98, "hole_barrier_ev": 1.917, "r2scan_gap_at_one_k_point_ev": 2.045}, "mean_of_all_stacks": {"electron_barrier_ev": 2.103, "hole_barrier_ev": 1.795, "percent_with_a_gap": 100.0}, "partly_crystallised": false, "strongest_bragg_peak_of_the_cations": 0.242, "closest_pair_across_without_hydrogen": {"atoms": "Se–O", "angstrom": 2.99}, "hydrogens_on_no_anion": 0, "oxygens_with_two_or_more_hydrogens": 0, "quench_ps": 15.3, "structure_from_learned_potential": {"lattice_angstrom": [[11.424, 0.0, 0.0], [-5.712, 9.894, 0.0], [0.0, 0.0, 26.285]], "sites_fractional": [["W", 0.1569, 0.6566, 0.066], ["Se", 0.821, 0.3221, 0.0024], ["Se", 0.8197, 0.3231, 0.1298], ["W", 0.3226, 0.9892, 0.0664], ["Se", 0.988, 0.6557, 0.0038], ["Se", 0.9902, 0.6563, 0.1282], ["W", 0.1545, 0.1564, 0.0665], ["Se", 0.8219, 0.8238, 0.0029], ["Se", 0.8205, 0.822, 0.1296], ["W", 0.3219, 0.4896, 0.0663], ["Se", 0.9868, 0.156, 0.0036], ["Se", 0.9879, 0.1562, 0.1301], ["W", 0.4879, 0.823, 0.0661], ["Se", 0.1536, 0.4879, 0.0035], ["Se", 0.1549, 0.4894, 0.1296], ["W", 0.4864, 0.3209, 0.0653], ["Se", 0.1547, 0.9879, 0.0044], ["Se", 0.1546, 0.9894, 0.1298], ["W", 0.6539, 0.657, 0.0657], ["Se", 0.3202, 0.3222, 0.0026], ["Se", 0.322, 0.3225, 0.1291], ["W", 0.8207, 0.9894, 0.0667], ["Se", 0.4874, 0.6562, 0.0025], ["Se", 0.4883, 0.657, 0.1296], ["W", 0.654, 0.1561, 0.0662], ["Se", 0.3221, 0.8229, 0.0024], ["Se", 0.3219, 0.8228, 0.1297], ["W", 0.8205, 0.4881, 0.0658], ["Se", 0.4879, 0.155, 0.0023], ["Se", 0.4876, 0.1564, 0.1296], ["W", 0.9873, 0.8229, 0.0665], ["Se", 0.6544, 0.4893, 0.0024], ["Se", 0.6516, 0.488, 0.1275], ["W", 0.9864, 0.3223, 0.0667], ["Se", 0.6551, 0.9896, 0.0029], ["Se", 0.6539, 0.9897, 0.1298], ["O", 0.8979, 0.3384, 0.2615], ["Mg", 0.6357, 0.5762, 0.4346], ["O", 0.0259, 0.7892, 0.7881], ["O", 0.9575, 0.5069, 0.4141], ["O", 0.6314, 0.1033, 0.824], ["O", 0.5086, 0.9376, 0.6488], ["O", 0.8566, 0.7876, 0.7085], ["Mg", 0.2782, 0.2006, 0.8495], ["Mg", 0.8722, 0.9618, 0.3033], ["O", 0.105, 0.4289, 0.3352], ["Mg", 0.9536, 0.957, 0.6704], ["O", 0.7138, 0.9838, 0.2918], ["Mg", 0.206, 0.285, 0.4524], ["Mg", 0.1908, 0.9691, 0.7593], ["O", 0.495, 0.1081, 0.5289], ["O", 0.5232, 0.8731, 0.3645], ["O", 0.8063, 0.9955, 0.6519], ["Mg", 0.3885, 0.9178, 0.3855], ["Mg", 0.6504, 0.8433, 0.4918], ["Mg", 0.1293, 0.885, 0.3171], ["Mg", 0.4477, 0.2808, 0.7392], ["O", 0.4791, 0.3482, 0.5701], ["O", 0.5779, 0.8019, 0.8512], ["Mg", 0.4413, 0.1484, 0.2949], ["Mg", 0.1283, 0.4899, 0.4259], ["O", 0.2678, 0.0324, 0.8285], ["O", 0.7967, 0.8352, 0.5371], ["O", 0.5459, 0.6825, 0.6887], ["Mg", 0.391, 0.9872, 0.6872], ["Mg", 0.5304, 0.5231, 0.3194], ["O", 0.6262, 0.2419, 0.2773], ["Mg", 0.4328, 0.0218, 0.8156], ["Mg", 0.6726, 0.0992, 0.5089], ["Mg", 0.7078, 0.9792, 0.8203], ["O", 0.3401, 0.1968, 0.4571], ["Mg", 0.2439, 0.6911, 0.7568], ["Mg", 0.0673, 0.222, 0.5743], ["Mg", 0.3245, 0.1963, 0.5339], ["O", 0.2966, 0.4757, 0.4243], ["O", 0.9417, 0.8335, 0.3172], ["Mg", 0.171, 0.7457, 0.4425], ["O", 0.1045, 0.055, 0.7243], ["O", 0.8273, 0.5859, 0.2255], ["O", 0.9315, 0.5508, 0.6968], ["O", 0.7141, 0.0165, 0.4523], ["Mg", 0.5993, 0.3815, 0.6292], ["Mg", 0.7905, 0.9836, 0.5775], ["O", 0.0535, 0.7954, 0.6338], ["Mg", 0.9863, 0.873, 0.519], ["Mg", 0.4283, 0.6896, 0.3959], ["O", 0.0264, 0.6803, 0.8799], ["O", 0.0182, 0.1469, 0.2901], ["O", 0.8169, 0.5047, 0.3214], ["Mg", 0.0507, 0.3167, 0.2628], ["O", 0.111, 0.6987, 0.2984], ["O", 0.2621, 0.708, 0.3871], ["O", 0.4464, 0.3463, 0.814], ["Mg", 0.2087, 0.1889, 0.2889], ["Mg", 0.628, 0.8813, 0.6806], ["Mg", 0.3802, 0.702, 0.8457], ["Mg", 0.4599, 0.7901, 0.5879], ["Mg", 0.8087, 0.6681, 0.2864], ["Mg", 0.0204, 0.1931, 0.3639], ["O", 0.3176, 0.8201, 0.8209], ["Mg", 0.9278, 0.4144, 0.3342], ["O", 0.4001, 0.6048, 0.3249], ["O", 0.3355, 0.3589, 0.7203], ["O", 0.1382, 0.1316, 0.9027], ["Mg", 0.8686, 0.586, 0.4671], ["Mg", 0.022, 0.4379, 0.7235], ["O", 0.2544, 0.0463, 0.2851], ["O", 0.003, 0.521, 0.5866], ["Mg", 0.4858, 0.1378, 0.4533], ["Mg", 0.3532, 0.5316, 0.691], ["O", 0.7254, 0.5796, 0.6173], ["Mg", 0.633, 0.4885, 0.808], ["O", 0.929, 0.2744, 0.863], ["Mg", 0.7834, 0.2826, 0.8323], ["O", 0.0344, 0.7294, 0.4982], ["O", 0.6081, 0.9329, 0.5503], ["Mg", 0.1778, 0.2429, 0.6772], ["Mg", 0.3667, 0.5814, 0.4901], ["O", 0.8957, 0.0084, 0.8147], ["O", 0.6138, 0.421, 0.7052], ["Mg", 0.2697, 0.4263, 0.3514], ["O", 0.016, 0.2745, 0.4331], ["Mg", 0.3282, 0.4179, 0.7887], ["Mg", 0.7093, 0.0164, 0.3772], ["O", 0.9787, 0.2887, 0.6223], ["Mg", 0.6861, 0.6274, 0.6866], ["O", 0.0767, 0.5318, 0.7889], ["Mg", 0.1956, 0.743, 0.6475], ["O", 0.4705, 0.1392, 0.3726], ["Mg", 0.1648, 0.8397, 0.8468], ["Mg", 0.6548, 0.3268, 0.352], ["Mg", 0.0057, 0.7458, 0.7109], ["Mg", 0.7678, 0.4103, 0.7282], ["O", 0.2274, 0.3087, 0.5271], ["Mg", 0.7774, 0.4084, 0.2502], ["Mg", 0.8479, 0.2978, 0.4305], ["O", 0.7821, 0.2328, 0.3611], ["Mg", 0.9575, 0.597, 0.8134], ["Mg", 0.9985, 0.1507, 0.8685], ["O", 0.4738, 0.629, 0.5559], ["Mg", 0.6316, 0.0995, 0.7475], ["Mg", 0.3724, 0.4363, 0.5758], ["Mg", 0.6239, 0.3375, 0.5287], ["O", 0.5441, 0.6842, 0.4502], ["Mg", 0.5724, 0.7976, 0.3044], ["O", 0.685, 0.6714, 0.7953], ["O", 0.2359, 0.3636, 0.2526], ["O", 0.2086, 0.6117, 0.4856], ["Mg", 0.9453, 0.6545, 0.369], ["O", 0.2601, 0.5379, 0.8811], ["O", 0.5555, 0.4332, 0.38], ["O", 0.3654, 0.6062, 0.7777], ["O", 0.6939, 0.5245, 0.5003], ["O", 0.88, 0.1575, 0.5356], ["Mg", 0.1014, 0.4183, 0.839], ["Mg", 0.8718, 0.3218, 0.577], ["O", 0.2571, 0.4118, 0.6304], ["O", 0.6918, 0.2885, 0.5946], ["Mg", 0.2276, 0.6257, 0.3219], ["O", 0.6589, 0.6923, 0.2924], ["O", 0.0853, 0.0943, 0.6204], ["Mg", 0.39, 0.2588, 0.3875], ["Mg", 0.3265, 0.9336, 0.5306], ["Mg", 0.1228, 0.6524, 0.5396], ["O", 0.8787, 0.0078, 0.3781], ["Mg", 0.9063, 0.6005, 0.6239], ["O", 0.2183, 0.2412, 0.366], ["O", 0.7932, 0.2562, 0.7243], ["O", 0.1123, 0.8513, 0.3924], ["O", 0.3686, 0.0825, 0.6318], ["O", 0.8276, 0.6846, 0.4149], ["O", 0.2233, 0.8382, 0.7152], ["Mg", 0.1789, 0.9901, 0.612], ["Mg", 0.5344, 0.0961, 0.6018], ["Mg", 0.0413, 0.1495, 0.7692], ["Mg", 0.1931, 0.9989, 0.4518], ["Mg", 0.7435, 0.1633, 0.2856], ["O", 0.0221, 0.9998, 0.4608], ["Mg", 0.6694, 0.6346, 0.5547], ["Mg", 0.5613, 0.7266, 0.7654], ["O", 0.0441, 0.2735, 0.7197], ["O", 0.1619, 0.2775, 0.822], ["O", 0.2837, 0.7812, 0.579], ["O", 0.7743, 0.4404, 0.8055], ["Mg", 0.9376, 0.8784, 0.398], ["Mg", 0.9094, 0.0868, 0.4636], ["O", 0.3339, 0.9359, 0.4549], ["O", 0.4592, 0.1079, 0.7452], ["Mg", 0.1246, 0.4689, 0.626], ["Mg", 0.8793, 0.1816, 0.679], ["O", 0.1926, 0.9959, 0.5365], ["O", 0.6944, 0.268, 0.4714], ["O", 0.4368, 0.3328, 0.2886], ["Mg", 0.8685, 0.8284, 0.783], ["O", 0.6313, 0.9258, 0.7514], ["O", 0.2036, 0.5902, 0.6849], ["H", 0.442, 0.3414, 0.2521], ["H", 0.3083, 0.431, 0.2346], ["H", 0.811, 0.6117, 0.1929], ["H", 0.062, 0.67, 0.2667], ["H", 0.1293, 0.0723, 0.9301], ["H", 0.2557, 0.5204, 0.9169], ["H", 0.6204, 0.7476, 0.8557], ["H", 0.0198, 0.6436, 0.9131]]}, "structure_after_r2scan": {"lattice_angstrom": [[11.424, 0.0, 0.0], [-5.712, 9.894, 0.0], [0.0, 0.0, 26.285]], "sites_fractional": [["W", 0.1202, 0.5885, 0.0654], ["Se", 0.7862, 0.2549, 0.0025], ["Se", 0.7856, 0.2546, 0.1301], ["W", 0.2865, 0.9219, 0.0661], ["Se", 0.9522, 0.5873, 0.0023], ["Se", 0.9557, 0.589, 0.1291], ["W", 0.1203, 0.0893, 0.0662], ["Se", 0.7861, 0.7554, 0.0024], ["Se", 0.7873, 0.7573, 0.1289], ["W", 0.2867, 0.4215, 0.0668], ["Se", 0.9524, 0.089, 0.0029], ["Se", 0.953, 0.0886, 0.1299], ["W", 0.4535, 0.7557, 0.0661], ["Se", 0.1193, 0.42, 0.0028], ["Se", 0.1193, 0.4224, 0.1296], ["W", 0.4522, 0.2541, 0.0663], ["Se", 0.1198, 0.9221, 0.0026], ["Se", 0.1194, 0.9215, 0.1296], ["W", 0.6199, 0.5887, 0.0661], ["Se", 0.2878, 0.2565, 0.0031], ["Se", 0.2864, 0.2545, 0.1303], ["W", 0.7856, 0.9225, 0.066], ["Se", 0.4531, 0.5883, 0.0029], ["Se", 0.4537, 0.5891, 0.13], ["W", 0.6195, 0.0885, 0.0662], ["Se", 0.2872, 0.7559, 0.0022], ["Se", 0.2861, 0.7549, 0.1294], ["W", 0.7871, 0.4215, 0.0662], ["Se", 0.4531, 0.0885, 0.0024], ["Se", 0.4524, 0.0876, 0.13], ["W", 0.9532, 0.7547, 0.0658], ["Se", 0.6198, 0.4214, 0.0028], ["Se", 0.6183, 0.4198, 0.1291], ["W", 0.9521, 0.255, 0.0665], ["Se", 0.6195, 0.9224, 0.0022], ["Se", 0.6194, 0.922, 0.13], ["O", 0.9056, 0.3557, 0.2588], ["Mg", 0.6432, 0.5926, 0.4325], ["O", 0.033, 0.8026, 0.7912], ["O", 0.9658, 0.5222, 0.4125], ["O", 0.6393, 0.1159, 0.8259], ["O", 0.5137, 0.9499, 0.6504], ["O", 0.8633, 0.799, 0.7106], ["Mg", 0.2848, 0.2137, 0.8514], ["Mg", 0.8804, 0.9782, 0.3006], ["O", 0.1156, 0.4444, 0.3321], ["Mg", 0.9601, 0.97, 0.6727], ["O", 0.7211, 0.9993, 0.2886], ["Mg", 0.2125, 0.2988, 0.4539], ["Mg", 0.1981, 0.9835, 0.7615], ["O", 0.5006, 0.1236, 0.5285], ["O", 0.5305, 0.8891, 0.3628], ["O", 0.8129, 0.0103, 0.6539], ["Mg", 0.3929, 0.932, 0.3834], ["Mg", 0.6597, 0.8609, 0.4915], ["Mg", 0.1376, 0.9029, 0.3142], ["Mg", 0.4596, 0.2978, 0.7405], ["O", 0.4879, 0.3638, 0.5699], ["O", 0.5864, 0.8147, 0.8565], ["Mg", 0.4466, 0.1675, 0.2933], ["Mg", 0.136, 0.5058, 0.4269], ["O", 0.2753, 0.0458, 0.8312], ["O", 0.8055, 0.852, 0.537], ["O", 0.5542, 0.6944, 0.6903], ["Mg", 0.3984, 0.0042, 0.6889], ["Mg", 0.5348, 0.5373, 0.3157], ["O", 0.6319, 0.2566, 0.2766], ["Mg", 0.4419, 0.0375, 0.818], ["Mg", 0.6807, 0.1156, 0.5091], ["Mg", 0.7119, 0.9891, 0.8231], ["O", 0.3478, 0.2127, 0.4566], ["Mg", 0.2546, 0.7067, 0.7587], ["Mg", 0.0765, 0.238, 0.5768], ["Mg", 0.3334, 0.21, 0.534], ["O", 0.3038, 0.4897, 0.4259], ["O", 0.9489, 0.8469, 0.3142], ["Mg", 0.1781, 0.7604, 0.4414], ["O", 0.1095, 0.0678, 0.7271], ["O", 0.7997, 0.5853, 0.2211], ["O", 0.9398, 0.5637, 0.6978], ["O", 0.7237, 0.0342, 0.4519], ["Mg", 0.6083, 0.3956, 0.6287], ["Mg", 0.7983, 0.9993, 0.5788], ["O", 0.0631, 0.8096, 0.6355], ["Mg", 0.9951, 0.8901, 0.5182], ["Mg", 0.4374, 0.7073, 0.3952], ["O", 0.0426, 0.6922, 0.8842], ["O", 0.0262, 0.1637, 0.2881], ["O", 0.8288, 0.5229, 0.3192], ["Mg", 0.0604, 0.3355, 0.2622], ["O", 0.1285, 0.7207, 0.2952], ["O", 0.2685, 0.7198, 0.3865], ["O", 0.4545, 0.3608, 0.8164], ["Mg", 0.2178, 0.2095, 0.2843], ["Mg", 0.6339, 0.8938, 0.6822], ["Mg", 0.3898, 0.7167, 0.848], ["Mg", 0.4672, 0.8046, 0.5876], ["Mg", 0.8143, 0.6817, 0.2841], ["Mg", 0.0297, 0.2054, 0.3625], ["O", 0.3287, 0.8356, 0.8226], ["Mg", 0.9375, 0.4303, 0.3328], ["O", 0.407, 0.6179, 0.3244], ["O", 0.3445, 0.3726, 0.7215], ["O", 0.1403, 0.1387, 0.9049], ["Mg", 0.8758, 0.6022, 0.4659], ["Mg", 0.0323, 0.4549, 0.7256], ["O", 0.2606, 0.0638, 0.2808], ["O", 0.0103, 0.5349, 0.5864], ["Mg", 0.4929, 0.1516, 0.4525], ["Mg", 0.3608, 0.5443, 0.6912], ["O", 0.7351, 0.5942, 0.6167], ["Mg", 0.6421, 0.5045, 0.8142], ["O", 0.938, 0.2909, 0.8648], ["Mg", 0.7959, 0.2954, 0.8281], ["O", 0.042, 0.7451, 0.4969], ["O", 0.616, 0.9487, 0.5506], ["Mg", 0.1853, 0.2558, 0.6789], ["Mg", 0.3759, 0.5993, 0.4901], ["O", 0.9022, 0.0229, 0.8167], ["O", 0.623, 0.4345, 0.7044], ["Mg", 0.2781, 0.4432, 0.3545], ["O", 0.024, 0.2893, 0.4316], ["Mg", 0.3365, 0.4308, 0.7893], ["Mg", 0.7174, 0.0321, 0.3765], ["O", 0.9845, 0.3038, 0.6248], ["Mg", 0.695, 0.6407, 0.6857], ["O", 0.0863, 0.548, 0.7911], ["Mg", 0.2085, 0.7615, 0.6488], ["O", 0.4761, 0.1552, 0.3713], ["Mg", 0.1747, 0.852, 0.8483], ["Mg", 0.6629, 0.3413, 0.3512], ["Mg", 0.0142, 0.7588, 0.7127], ["Mg", 0.7761, 0.4263, 0.7301], ["O", 0.2332, 0.3204, 0.5283], ["Mg", 0.7814, 0.4231, 0.2504], ["Mg", 0.8549, 0.312, 0.4293], ["O", 0.7908, 0.2491, 0.3596], ["Mg", 0.9667, 0.6114, 0.8166], ["Mg", 0.0039, 0.1646, 0.87], ["O", 0.4813, 0.6434, 0.5561], ["Mg", 0.6373, 0.1097, 0.7496], ["Mg", 0.3791, 0.4499, 0.5761], ["Mg", 0.6315, 0.3526, 0.5279], ["O", 0.5529, 0.7024, 0.4496], ["Mg", 0.581, 0.8142, 0.3029], ["O", 0.6928, 0.6872, 0.8007], ["O", 0.2329, 0.3678, 0.2391], ["O", 0.2177, 0.6295, 0.4856], ["Mg", 0.954, 0.6718, 0.3673], ["O", 0.2572, 0.5625, 0.8867], ["O", 0.5625, 0.4497, 0.3769], ["O", 0.3743, 0.6194, 0.7808], ["O", 0.7, 0.5394, 0.4986], ["O", 0.8879, 0.1736, 0.5364], ["Mg", 0.1108, 0.4347, 0.8413], ["Mg", 0.8793, 0.3353, 0.5777], ["O", 0.2623, 0.4241, 0.631], ["O", 0.6984, 0.3002, 0.5943], ["Mg", 0.2377, 0.6422, 0.3205], ["O", 0.6641, 0.7069, 0.2884], ["O", 0.091, 0.107, 0.6223], ["Mg", 0.3979, 0.2756, 0.3873], ["Mg", 0.3333, 0.9479, 0.5296], ["Mg", 0.1295, 0.668, 0.5396], ["O", 0.8846, 0.0208, 0.3754], ["Mg", 0.9163, 0.6155, 0.6249], ["O", 0.2281, 0.2575, 0.3633], ["O", 0.8027, 0.2707, 0.7311], ["O", 0.1218, 0.8682, 0.3901], ["O", 0.3746, 0.0956, 0.6326], ["O", 0.8355, 0.7003, 0.4131], ["O", 0.2316, 0.8531, 0.7175], ["Mg", 0.1851, 0.0034, 0.6121], ["Mg", 0.5389, 0.1085, 0.6017], ["Mg", 0.049, 0.1648, 0.7713], ["Mg", 0.2009, 0.0144, 0.4503], ["Mg", 0.7512, 0.1793, 0.2842], ["O", 0.0305, 0.0169, 0.4595], ["Mg", 0.6778, 0.6492, 0.554], ["Mg", 0.5694, 0.7372, 0.7667], ["O", 0.0537, 0.2897, 0.7219], ["O", 0.1714, 0.294, 0.825], ["O", 0.2917, 0.7968, 0.5789], ["O", 0.7831, 0.457, 0.8073], ["Mg", 0.945, 0.8945, 0.3965], ["Mg", 0.9183, 0.1047, 0.4647], ["O", 0.3415, 0.9504, 0.4535], ["O", 0.4675, 0.1227, 0.7473], ["Mg", 0.1318, 0.4847, 0.6271], ["Mg", 0.8871, 0.1972, 0.6819], ["O", 0.1996, 0.0101, 0.5362], ["O", 0.701, 0.2823, 0.4701], ["O", 0.4401, 0.3504, 0.2836], ["Mg", 0.8757, 0.8415, 0.7853], ["O", 0.6374, 0.9357, 0.7536], ["O", 0.2141, 0.6063, 0.6861], ["H", 0.4492, 0.3605, 0.247], ["H", 0.3122, 0.4487, 0.2285], ["H", 0.7444, 0.5982, 0.1969], ["H", 0.0836, 0.6911, 0.2628], ["H", 0.1223, 0.0595, 0.9237], ["H", 0.274, 0.53, 0.9179], ["H", 0.6302, 0.7603, 0.8557], ["H", 0.0711, 0.6452, 0.9068]]}, "definitions": "The barrier for holes is the channel's valence edge less the insulator's, and that for electrons is the insulator's conduction edge less the channel's. By our own rule, the glass's valence edge passes over one filled level for every 20 anions, which in oxides usually puts it 0.2 to 0.7 eV under the highest, and with nitrogen can put it further. Its conduction edge passes over up to as many empty levels that are spread over fewer than ten atoms.", "run_times": ["r²SCAN and HSE06 on the channel in our DFT code, 2 runs (3 to 12 atoms): 24 to 45 s each on 16 vCPUs (AMD EPYC, Intel Xeon).", "melt, quench and vibrations of the glass with PET-MAD, 6 runs (132 atoms): 2,167 to 2,276 s each on 4 vCPUs (AMD EPYC).", "r²SCAN relaxation of the glass in our DFT code, 6 runs (132 atoms): 111 to 925 s each on 16 vCPUs (AMD EPYC, Intel Xeon).", "levels of the glass in our DFT code, once with HSE06 and twice with dielectric-dependent PBE0, 6 runs (132 atoms): 323 to 548 s each on 16 vCPUs (AMD EPYC).", "melt and quench of the film with PET-MAD, 16 runs (168 atoms): 2,669 to 4,823 s each on 4 vCPUs (AMD EPYC).", "relaxation of the sheet on the film with PET-MAD and D3, 16 runs (204 atoms): 609 to 923 s each on 4 vCPUs (AMD EPYC).", "r²SCAN+rVV10 relaxation of the stack in our DFT code, 16 runs (204 atoms): 79 to 272 s each on 16 vCPUs (AMD EPYC, Intel Xeon)."]}